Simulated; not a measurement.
{"formula": "TlAlGeO4", "space_group": "P31c", "property": "relaxed structure and formation energy", "method": {"name": "r²SCAN", "program": "our DFT code", "known_error": "On oxides and halides in our tests, it missed measured formation enthalpies by 0.07 eV per atom and volumes by 1% on average. Its competing phases and elements may have used any of our builds. Put on one zero, their energies agreed within 0.13 meV per atom in nine of ten, but about one magnetic run in fifty ended in another state."}, "notes": ["A learned potential took the relaxation's first steps, and DFT finished it. No distortion of lower symmetry was looked for, except any that an order of spins or orbitals brings, so the crystal may be unstable against one.", "The values with spin–orbit coupling rest on a further run, with no atom moved. All the others leave it out. In our tests on six compounds, our DFT code and VASP differed by 0.01 eV per atom on average in the coupling's effect on the formation energy.", "The hull is built from a list of measured and predicted phases of these elements, in the same method. Most of those were relaxed by a learned potential and then loosely by DFT, which in a few left the potential's cell as it was.", "Without spin–orbit coupling, which lowers free atoms of Tl, Pb, Bi and Po, the cohesive energy is too high.", "A label such as O1 counts that element's sites, in the structure's order.", "The formation energy is relative to hcp Tl, fcc Al, diamond Ge and O₂ molecules.", "Our list of phases has no other structure of this formula, so none was compared.", "The gap in r²SCAN is typically 20 to 30% too narrow, by our tests.", "With spin–orbit coupling a gap in r²SCAN is usually too narrow, so it needn't be nearer the real one than the gap without."], "structure": {"cell": {"a": 5.313, "c": 9.093}, "sites": [["Tl", "2a", 0, 0, 0], ["Al", "2b", "1/3", "2/3", 0.1847], ["Ge", "2b", "1/3", "2/3", 0.8021], ["O", "2b", "1/3", "2/3", 0.9933], ["O", "6c", 0.001, 0.3798, 0.7436]], "relaxed_in": "r²SCAN", "before_relaxation": {"source": "a calculated one, made by putting other elements into a structure from the Materials Project or the Crystallography Open Database and relaxing it with the learned potential PET-OMat", "space_group": "P31c", "cell": {"a": 5.385, "c": 9.207}, "sites": [["Tl", "2a", 0, 0, 0], ["Al", "2b", "1/3", "2/3", 0.184], ["Ge", "2b", "1/3", "2/3", 0.8018], ["O", "2b", "1/3", "2/3", 0.993], ["O", "6c", 0.0003, 0.3818, 0.7432]]}}, "values": {"formation_energy_eV_per_atom": -2.152, "energy_above_hull_meV_per_atom": 5, "cohesive_energy_eV_per_atom": 5.14, "band_gap_eV": 4.39, "gap_is_direct": false, "least_direct_gap_eV": 4.45, "density_g_per_cm3": 5.5, "volume_Å3_per_atom": 15.88, "magnetic_order": "none", "formation_energy_with_spin_orbit_eV_per_atom": -2.125, "band_gap_with_spin_orbit_eV": 4.19, "least_direct_gap_with_spin_orbit_eV": 4.25, "dimensions_of_bonding": 3, "is_polar": true, "nearest_neighbours_Å": {"Al–O": 1.74, "Ge–O": 1.74, "Tl–O": 2.99}, "neighbours": {"Tl": "9 O (3 at 2.99, 3 at 3.07 and 3 at 3.08 Å)", "Al": "4 O (1 at 1.74 and 3 at 1.75 Å) [AlO₄ tetrahedron]", "Ge": "4 O at 1.74 Å [GeO₄ tetrahedron]", "O1": "1 Ge at 1.74 Å, 1 Al at 1.74 Å (Ge–O–Al 180°) and 3 Tl at 3.07 Å", "O2": "1 Ge at 1.74 Å, 1 Al at 1.75 Å (Ge–O–Al 137°) and 2 Tl at 2.99 and 3.08 Å"}, "shortest_distances_of_other_pairs_Å": {"Al–Ge": 3.25, "Tl–Al": 3.5, "Tl–Ge": 3.56}, "lowest_mixture_of_other_formulas": [{"formula": "Tl8Ge5O14", "space_group": "R-3c", "share_of_atoms": 0.482, "formation_energy_eV_per_atom": -1.406, "structure_is_from": "the Materials Project"}, {"formula": "Al2GeO5", "space_group": "P-1", "share_of_atoms": 0.429, "formation_energy_eV_per_atom": -2.762, "structure_is_by_analogy": true}, {"formula": "Al2O3", "space_group": "R-3c", "share_of_atoms": 0.089, "formation_energy_eV_per_atom": -3.308, "structure_is_from": "the Materials Project"}], "energy_above_that_mixture_meV_per_atom": 5}, "notes_on_the_results": {"notes": ["Through its 9 O, Tl shares faces with 2 Tl, edges with 3 Al and 3 Ge, and corners with 6 Tl, 3 Al and 3 Ge. Through its 4 O, Al shares edges with 3 Tl, and corners with 3 Tl and 4 Ge. Through its 4 O, Ge shares edges with 3 Tl, and corners with 3 Tl and 4 Al.", "No moments survive from a start with parallel spins.", "The band gap is indirect, from a point near k = (0.34, 0.31, 0.02) to M. The least direct gap lies at M. Here k is in the reciprocal axes of the conventional cell."]}, "run_times": {"relaxation_and_ground_state": ["The learned potential PET-MAD, first guess at the structure, which DFT may not use (14 atoms): 15 s on 4 vCPUs (AMD EPYC).", "Our DFT code, r²SCAN single point, 2 runs (14 atoms, 48 k-points): 9 s and 17 s (spin-polarised) on 4 vCPUs (Intel Xeon).", "Our DFT code, r²SCAN relaxation (14 atoms, 48 k-points, 7 steps): 25 s on 4 vCPUs (Intel Xeon).", "Our DFT code, r²SCAN relaxation (14 atoms, 196 k-points, 2 steps): 9 s on 16 vCPUs (Intel Xeon).", "Our DFT code, r²SCAN single point with band energies, 3 runs (14 atoms, 48 k-points): from 17 s (bands at 21 k-points) to 22 s (bands at 53 k-points) on 4 vCPUs (Intel Xeon), summing to 57 s.", "Our DFT code, r²SCAN+SOC single point with band energies, 2 runs (14 atoms, 48 k-points): 6 s (bands at 10 k-points) and 14 s (with a search for the band edges over many further k-points) on 16 vCPUs.", "Together these used 16 vCPU-minutes."]}}